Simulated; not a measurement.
{"step": "Ru(dmbd)(CO)3* → Ru(CO)3* + dmbd*", "covered_by": "dmbd*, 2 in the cell, or 1.2 a nm²", "abbreviations": {"dmbd": "2,3-dimethylbutadiene, C6H10"}, "face": "Ru(10-15)", "about": "Part of a network of reactions for the thermal atomic layer deposition of Ru on itself. The slab was cut from the crystal at rev-vdW-DF2's lattice (a = 2.711, c = 4.276 Å), and is 7.2 Å thick, with its lowest 50% of atoms held. It has narrow (0001) terraces, between steps of both close-packed sorts. In rev-vdW-DF2's tests of this slab with Cl, CO and an adatom, a finer k-mesh than the energies' moved an energy of adsorption by up to 0.01 eV (0.6%), a wider cell (where the site was the same) by 0.01 eV (0.6%), and more held layers by 0.13 eV (7.0%), where the percentages are of those energies' mean size.", "method": "Plane-wave PAW DFT in our DFT code. rev-vdW-DF2 made the structures and vibrations, from starts that learned potentials proposed, and r²SCAN+rVV10, optB88-vdW and RPBE are single points on those structures. optB88-vdW is close kin to rev-vdW-DF2, so their agreement shows little. RPBE has no dispersion, so it binds large fragments too weakly, to the slab and to each other. A star marks what is adsorbed. Energies are electronic, with no zero-point energy unless they say so. PET-MAD ran with D3 dispersion. The slab is Ru100, with its lowest 50 atoms held, in a cell of 1.69 nm² by 25 Å, with a dipole correction. Its k-mesh is 2×2 shifted for structures and 2×2 shifted for energies, which are extrapolated from a Gaussian smearing of 0.2 eV. Each energy had a search for lower electronic states. rev-vdW-DF2's also tested for a magnet, and the other methods have spin only where it found one. In a bond or a structure the slab's atoms are marked (s) and the layer's (l), and z is from the slab's highest atom under the layer alone. Atoms count as bonded within 1.22 times the sum of their covalent radii plus 0.1 Å, and hollows of different stacking aren't told apart. Wavenumbers are with the slab held still, so by the reduced mass the stretch of a bond to one of its atoms is too low, by up to about half where that atom is much the lighter. The layer is held still too, so the stretch of a heavy atom's bond to one of its light atoms can be several times too low. The layer's copies are spectators, and whatever the equation names is added to them. Every structure has that same count, which stay whole on the slab but are arranged anew, and its energy is taken against the layer alone, as its own search arranged it, which needn't be the lowest way. What is added can squeeze the spectators into the rest of a small cell, which can cost more than on a wide face at this coverage. Only a metal atom that is added, bare or in a complex, may bond to spectators, and not if one of its ligands is their like. Any other bond to one counts as another species, and so as another step. Whether such a layer would form, or last at a process's temperature, isn't tested here. Each reactant and product is at its lowest found, in a cell of its own with the whole layer. But Ru(dmbd)(CO)3* was sought by landing the free molecule, so a lower form may lie behind a barrier. A path may pass through such a form, and the values still count from the given one.", "the_layer_alone_in_rev-vdW-DF2": {"copies_by_their_bonds": {"C to 1 Ru (×3); C to 2 Ru": 1, "C to 1 Ru (×2); C to 2 Ru (×2)": 1}}, "search": "The learned potential PET-MAD began 32 scans, and refined the lowest. A further search put DFT's top on the clean face among the spectators. Another search began from a low pose of Ru(dmbd)(CO)3* that DFT had relaxed. DFT tried only the lowest few paths, and a lower one may exist. Moves between sites, of the spectators too, are taken to be faster than the step.", "known_errors": ["Against 15 barriers of small molecules on Ru, Rh, Ir and NiAl, derived from measurements (three are those of functionals that match molecular beams, one of them RPBE), the mean absolute error was 0.41 eV (46% of the mean size) in rev-vdW-DF2, 0.50 (55%) in r²SCAN+rVV10, 0.35 (39%) in optB88-vdW and 0.16 (18%) in RPBE. On average rev-vdW-DF2 put the 7 from the gas 0.56 eV (77%) too low, the 5 splittings on the surface 0.29 eV (31%) too low and the 3 recombinations 0.28 eV (22%) too high. In rev-vdW-DF2, 29 differences between them of over 0.2 eV (0.87 on average) were 58% off, and 86% had the right sign. So rev-vdW-DF2 missed our pass mark (0.2 eV and 25%, with differences under 50% off and 85% right in sign). RPBE met it. Trends between faces are barely tested. No measured case had a halogen, a precursor or a large ligand, or was on Mo or a silicide.", "In all 26 whole reactions that were checked against tabulated enthalpies (of metal halides, carbonyls and RuO₄), all four methods put the way from the gaseous precursor to the film too far uphill, by a mean 1.6 to 1.9 eV a molecule (47% to 57% of the mean size). Their spread doesn't show this error, and how it's shared among the steps is unknown.", "That check is of clean faces. Among spectators only two values were checked, water's binding among O on Ru and CO's barrier to burning among O on Rh (with 0.44 of a layer, against the measured 0.5), and the mean absolute error was 0.18 eV (20% of the mean size) in rev-vdW-DF2, 0.33 (37%) in r²SCAN+rVV10, 0.18 (21%) in optB88-vdW and 0.27 (30%) in RPBE. These are too few for a pass.", "A lower arrangement may exist. A fragment that is no step's reactant has seldom had such a start.", "Of 161 random states and tops on covered faces, a search twice as long from another seed found one lower by over 0.1 eV for 29 (18%), by 1.12 eV at most, and only a higher one for 25. It found one for 1 of the 2 that had none.", "In 14 random cases with no spin in the narrower cells, VASP's r²SCAN+rVV10 gave the saddles' heights over their two ends within 0.008 eV of this program's on average (1.0% of their mean size), and 0.04 eV at worst."], "outcome": "The top is a saddle that was converged on DFT's forces, with a negative curvature along its mode. DFT relaxations from its two sides gave the structures before and after it. Those could stop at 0.05 eV/Å, so either may be a shelf and no true minimum.", "top_above_the_reactants_eV": {"covered": {"rev-vdW-DF2": 0.35, "r²SCAN+rVV10": 0.33, "optB88-vdW": 0.41}, "clean": {"rev-vdW-DF2": 0.56, "r²SCAN+rVV10": 0.55, "optB88-vdW": 0.58, "RPBE": 0.59}}, "top_above_the_free_molecule_eV": {"covered": {"rev-vdW-DF2": -3.88, "r²SCAN+rVV10": -4.43, "optB88-vdW": -3.76, "RPBE": -0.39, "range": "4.04 eV, 130% of their mean size (0.67 eV without RPBE)", "signs": "agree"}, "clean": {"rev-vdW-DF2": -4.29, "r²SCAN+rVV10": -5.05, "optB88-vdW": -4.09, "RPBE": -1.3}}, "rise_of_the_top_from_the_clean_face_eV": {"rev-vdW-DF2": 0.41, "r²SCAN+rVV10": 0.62, "optB88-vdW": 0.33, "RPBE": 0.91, "range": "0.58 eV, 102% of their mean size (0.29 eV without RPBE)", "signs": "agree"}, "entrance": "PET-MAD pressed the molecule through the layer onto the slab and lifted it off in several ways, and DFT relaxed only the highest point of the lowest one or two, with the height of its centre held and springs that keep its bonds from stretching far, which can raise it. A point whose layer then moved by over 0.8 Å is passed over, so the easiest way in may be lower. It lay 6.0 Å from the slab, and at -0.11 eV against the free molecule in rev-vdW-DF2. So no clear barrier over the gas was seen, but the potential may hide one further in. The layer moved by up to 0.4 Å in that relaxation, so a point further in may lie higher.", "rates": {"about": "By transition-state theory, at kT/h over the highest in free energy of the top and the two sides, with no tunnelling, diffusion or count of equivalent paths. Where two fragments meet, a constant is per site, and is to be multiplied by both coverages. The adsorbate's atoms vibrate harmonically on a rigid slab, with imaginary modes and those under 50 cm⁻¹ raised to that, which understates the entropy of what is loosely bound. They leave out the layer's own vibrations and the entropy of its arrangements. The products apart have no energy here, so no rise to them is counted.", "°C": [200, 300, 400], "forward": {"rev-vdW-DF2_zero_point_change_to_the_top_eV": -0.03, "rev-vdW-DF2_prefactor_over_the_top_at_300_°C_per_s": "1.8e+12", "log10_rate_constant_per_s": {"rev-vdW-DF2": [8.9, 9.5, 9.9], "r²SCAN+rVV10": [9.1, 9.7, 10.1], "optB88-vdW": [8.3, 9.0, 9.5], "RPBE": [7.2, 8.1, 8.7], "range": [1.9, 1.6, 1.4], "range_without_RPBE": [0.8, 0.7, 0.6]}}, "from_the_gas": {"about": "Of an ideal gas that is trapped at every collision, and then either leaves or takes this step, on 15 sites a nm². It assumes a free way to where the path begins, which may be a ready hole in the layer, so the real chance may be orders of magnitude lower.", "collisions_per_site_and_s_at_10_Pa": [4900.0, 4500.0, 4100.0], "log10_chance_per_collision_if_the_way_in_is_free": {"rev-vdW-DF2": [0.0, 0.0, 0.0], "r²SCAN+rVV10": [0.0, 0.0, 0.0], "optB88-vdW": [0.0, 0.0, 0.0], "RPBE": [-1.7, -2.5, -3.1], "range": [1.7, 2.5, 3.1], "range_without_RPBE": [0.0, 0.0, 0.0]}}}, "in_rev-vdW-DF2": {"apart": {"Ru(dmbd)(CO)3*": "Ru to 5 Ru; C to 2 Ru (×2); C to 1 Ru (×2); C to 3 Ru; O to 1 Ru"}, "along_the_path": {"before": {"eV_against_the_top_on_the_structures_mesh": -0.41, "parting_Ru1–C11_Å": 2.19, "bonded": "Ru to 5 Ru; C to 1 Ru (×4); C to 3 Ru; O to 1 Ru; C to 2 Ru"}, "top": {"eV_against_the_top_on_the_structures_mesh": 0.0, "parting_Ru1–C11_Å": 3.16, "bonded": "Ru to 5 Ru; C to 1 Ru (×5); C to 3 Ru; C to 2 Ru"}, "after": {"eV_against_the_top_on_the_structures_mesh": -0.81, "parting_Ru1–C11_Å": 5.09, "bonded": "Ru to 5 Ru; C to 1 Ru (×4); C to 3 Ru; C to 2 Ru"}}, "at_the_top": {"bonds_to_the_slab_Å": {"Ru1–Ru(s)": [2.5, 2.62, 2.62, 2.66, 2.72], "C2–Ru(s)": [2.23], "C5–Ru(s)": [2.21], "C10–Ru(s)": [2.28], "C11–Ru(s)": [2.27], "C18–Ru(s)": [2.04], "C20–Ru(s)": [2.16, 2.27, 2.34], "C22–Ru(s)": [2.1, 2.13]}, "own_bonds_Å": {"C2–C5": 1.44, "C5–C6": 1.5, "C5–C10": 1.43, "C10–C11": 1.43, "C10–C14": 1.5, "Ru1–C18": 2.06, "C18–O19": 1.2, "Ru1–C20": 2.16, "C20–O21": 1.26, "Ru1–C22": 2.13, "C22–O23": 1.2}, "bader_charge_e": -1.67, "bader_charges_e": {"Ru1": 0.38, "C2": -0.22, "C5": -0.07, "C6": 0.02, "C10": -0.06, "C11": -0.15, "C14": 0.04, "C18": 0.66, "O19": -1.13, "C20": 0.35, "O21": -1.09, "C22": 0.55, "O23": -1.08}, "work_function_eV": {"the_layer_alone": 4.11, "with_it": 4.25}, "wavenumbers_cm-1": "70i 77 88 100 115 123 134 149 158 163 170 184 203 207 209 225 237 261 271 282 315 316 319 337 354 379 393 398 417 429 445 475 536 679 700 715 885 901 908 961 969 974 995 1004 1146 1230 1282 1306 1345 1361 1368 1390 1400 1410 1421 1431 1449 1656 1697 2695 2818 2888 2910 2929 2941 2946 2996 3007 3067", "to_the_nearest_spectators_Å": ["O19–H(l) 2.16", "H16–H(l) 2.17"], "structure_Å": "Ru1 0.00 0.00 0.71; C2 -5.22 -1.63 1.06; H3 -6.14 -2.10 0.70; H4 -5.46 -0.60 1.44; C5 -4.37 -2.48 1.86; C6 -4.81 -3.86 2.27; H7 -3.96 -4.55 2.38; H8 -5.49 -4.28 1.51; H9 -5.34 -3.81 3.24; C10 -3.16 -1.90 2.33; C11 -2.88 -0.57 1.87; H12 -3.65 0.22 1.95; H13 -1.90 -0.15 2.15; C14 -2.30 -2.59 3.35; H15 -1.36 -2.05 3.53; H16 -2.05 -3.63 3.08; H17 -2.86 -2.64 4.30; C18 0.08 -2.02 1.07; O19 0.35 -2.75 1.98; C20 -0.99 1.89 0.36; O21 -1.81 2.54 1.07; C22 1.74 0.81 1.62; O23 2.08 1.04 2.75; Ru(s) 0.69 0.22 -1.69; Ru(s) -0.65 -2.07 -0.83; Ru(s) -1.98 0.34 -0.98; Ru(s) 2.62 -0.25 0.03; Ru(s) 1.31 2.17 0.03; Ru(s) -3.24 -1.88 0.06; Ru(s) -0.66 2.59 -1.66; H(l) 2.45 -2.39 2.32; H(l) -1.10 -5.41 2.29"}}, "doubts": ["Some of these results are doubtful; see the notes after them."], "notes_on_the_results": {"doubts": ["In rev-vdW-DF2 1 of 5 starts of Ru(dmbd)(CO)3* didn't stay as they were. The lowest of those became Ru(dmbd)(CO)* + 2 CO*, 0.30 eV below the given state, which may be short-lived.", "On PET-MAD 18 of 112 starts of Ru(dmbd)(CO)3* on the clean face broke up, so it may split as it lands. Its state is only the lowest that stayed whole."]}, "run_times": ["a search for a fragment's layers with the learned potential PET-MAD (180 atoms): 2,942 s on 16 vCPUs (AMD EPYC).", "anneals by molecular dynamics, and relaxations with a learned potential, and not DFT (132 atoms): 115 s on one shared H100.", "relaxations with a learned potential, and not DFT (132 atoms): 2 s on one shared H100.", "rev-vdW-DF2 relaxation of a slab in our DFT code, 4 runs (132 atoms): 190 to 670 s each on 16 vCPUs (AMD EPYC, Intel Xeon).", "rev-vdW-DF2 single point on a slab in our DFT code, with a search for lower electronic states, 3 runs (132 to 155 atoms): 56 to 642 s each on 16 vCPUs (AMD EPYC).", "a search for a fragment's poses with the learned potential PET-MAD (123 atoms): 3,363 s on 16 vCPUs (Intel Xeon).", "a search for a step's saddles with the learned potential PET-MAD, 4 runs (123 to 155 atoms): 2,625 to 5,187 s each on 16 vCPUs (AMD EPYC, Intel Xeon).", "a search for a fragment's poses among spectators with the learned potential PET-MAD (155 atoms): 3,498 s on 16 vCPUs (Intel Xeon).", "rev-vdW-DF2 search for a saddle and its ends in our DFT code, with the learned potential PET-MAD choosing the steps, 2 runs (155 atoms): 1,789 to 7,826 s each on 16 vCPUs (AMD EPYC, Intel Xeon).", "r²SCAN+rVV10 single point on a slab in our DFT code, with a search for lower electronic states, 2 runs (132 to 155 atoms): 311 to 345 s each on 16 vCPUs (AMD EPYC).", "optB88-vdW single point on a slab in our DFT code, with a search for lower electronic states, 2 runs (132 to 155 atoms): 89 to 97 s each on 16 vCPUs (AMD EPYC).", "RPBE single point on a slab in our DFT code, with a search for lower electronic states, 2 runs (132 to 155 atoms): 42 to 203 s each on 16 vCPUs (AMD EPYC, Intel Xeon).", "rev-vdW-DF2 force constants of an adsorbate by finite differences in our DFT code, 4 runs (155 atoms): 1,529 to 2,225 s each on 16 vCPUs (AMD EPYC, Intel Xeon)."]}